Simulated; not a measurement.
{"series": "SiH3N(CH3)2* → N(CH3)2* + SiH3* on NiSi(111)", "what_changes": "the layer that covers the face", "about": "These values are gathered from the members' own records, and the series may have further members that aren't given here. A pair of members is compared in the methods that have both. The methods disagree on it if two put it in opposite orders, each by more than any stated margin, and it's otherwise too close to tell if one is within that margin. Signs are counted likewise. A percentage is null where the mean size is within the margin. Agreement between methods doesn't show that they're right.", "quantities": [{"quantity": "the top above the free molecule, in eV", "methods_and_checks": ["Plane-wave PAW DFT. rev-vdW-DF2 made the structures and vibrations, from starts that learned potentials proposed, and r²SCAN+rVV10, optB88-vdW and RPBE are single points on those structures. optB88-vdW is close kin to rev-vdW-DF2, so their agreement shows little. RPBE has no dispersion, so it binds large fragments too weakly, to the slab and to each other. A star marks what is adsorbed. Energies are electronic, with no zero-point energy unless they say so. PET-MAD ran with D3 dispersion. A covered cell keeps its whole layer, and no barrier to getting through that is counted. Against 15 barriers of small molecules on Ru, Rh, Ir and NiAl, derived from measurements (three are those of functionals that match molecular beams, one of them RPBE), the mean absolute error was 0.41 eV (46% of the mean size) in rev-vdW-DF2, 0.50 (55%) in r²SCAN+rVV10, 0.35 (39%) in optB88-vdW and 0.16 (18%) in RPBE. On average rev-vdW-DF2 put the 7 from the gas 0.56 eV (77%) too low, the 5 splittings on the surface 0.29 eV (31%) too low and the 3 recombinations 0.28 eV (22%) too high. In rev-vdW-DF2, 29 differences between them of over 0.2 eV (0.87 on average) were 58% off, and 86% had the right sign. So rev-vdW-DF2 missed our pass mark (0.2 eV and 25%, with differences under 50% off and 85% right in sign). RPBE met it. Trends between faces are barely tested. No measured case had a halogen, a precursor or a large ligand, or was on Mo or a silicide. That check is of clean faces. Among spectators only two values were checked, water's binding among O on Ru and CO's barrier to burning among O on Rh (with 0.44 of a layer, against the measured 0.5), and the mean absolute error was 0.18 eV (20% of the mean size) in rev-vdW-DF2, 0.33 (37%) in r²SCAN+rVV10, 0.18 (21%) in optB88-vdW and 0.27 (30%) in RPBE. These are too few for a pass."], "members": [{"member": "none", "rev-vdW-DF2": -1.34, "r²SCAN+rVV10": -1.62, "optB88-vdW": -1.28, "RPBE": -0.19}, {"member": "iPr-dad*, 1 in the cell, or 0.6 a nm² (iPr-dad is 1,4-diisopropyl-1,4-diazabutadiene, C8H16N2)", "note": "Its own record lists doubts.", "rev-vdW-DF2": -1.26, "r²SCAN+rVV10": -1.52, "optB88-vdW": -1.22, "RPBE": 0.06}, {"member": "iPr-amd*, 2 in the cell, or 1.3 a nm² (iPr-amd is N,N'-diisopropylacetamidinate, C8H17N2)", "note": "On the lowest proposed path DFT couldn't converge this step's saddle, so the barrier is only an estimate, which may be too high or too low. Its own record lists doubts.", "rev-vdW-DF2": -0.43, "r²SCAN+rVV10": -0.72, "optB88-vdW": -0.48, "RPBE": 1.35}, {"member": "CH2CHCH2*, 2 in the cell, or 1.7 a nm²", "note": "Its own record lists doubts.", "rev-vdW-DF2": -0.73, "r²SCAN+rVV10": -0.86, "optB88-vdW": -0.71, "RPBE": 0.53}, {"member": "(Cp)*, 3 in the cell, or 1.9 a nm² (Cp is cyclopentadienyl, C5H5)", "note": "Its own record lists doubts.", "r²SCAN+rVV10": -0.49, "optB88-vdW": -0.45, "RPBE": 1.04}, {"member": "(EtCp)*, 3 in the cell, or 1.9 a nm² (EtCp is ethylcyclopentadienyl, C7H9)", "note": "Its own record lists doubts.", "rev-vdW-DF2": -0.47, "r²SCAN+rVV10": -0.61, "optB88-vdW": -0.55, "RPBE": 0.82}, {"member": "Me-amd*, 3 in the cell, or 1.9 a nm² (Me-amd is N,N'-dimethylacetamidinate, C4H9N2)", "note": "Its own record lists doubts. ", "rev-vdW-DF2": -1.09, "r²SCAN+rVV10": -1.34, "optB88-vdW": -1.1, "RPBE": 0.53}, {"member": "acac*, 3 in the cell, or 1.9 a nm² (acac is acetylacetonate, C5H7O2)", "note": "On the lowest proposed path DFT found no saddle, and its products relaxed straight back to the reactants. The path may rise further, so the barrier is a lower bound for it. Its own record lists doubts.", "rev-vdW-DF2": 0.07, "r²SCAN+rVV10": 0.05, "optB88-vdW": -0.15, "RPBE": 1.14}, {"member": "dmap*, 3 in the cell, or 1.9 a nm² (dmap is 1-dimethylamino-2-propoxide, C5H12NO)", "note": "Its own record lists doubts. ", "rev-vdW-DF2": -0.63, "r²SCAN+rVV10": -0.77, "optB88-vdW": -0.7, "RPBE": 0.45}, {"member": "PF3*, 3 in the cell, or 2.6 a nm²", "note": "Its own record lists doubts. ", "rev-vdW-DF2": -0.92, "r²SCAN+rVV10": -1.15, "optB88-vdW": -1.0, "RPBE": 0.49}, {"member": "Si*, 3 in the cell, or 2.6 a nm²", "note": "Its own record lists doubts.", "rev-vdW-DF2": -0.53, "r²SCAN+rVV10": -0.66, "optB88-vdW": -0.54, "RPBE": 0.5}, {"member": "N(CH3)2*, 4 in the cell, or 3.5 a nm²", "note": "Its own record lists doubts. ", "rev-vdW-DF2": 0.38, "r²SCAN+rVV10": 0.11, "optB88-vdW": 0.47, "RPBE": 2.56}, {"member": "Cl*, 8 in the cell, or 6.9 a nm²", "note": "On the lowest proposed path DFT couldn't converge this step's saddle, so the barrier is only an estimate, which may be too high or too low. Its own record lists doubts. ", "rev-vdW-DF2": 0.66, "r²SCAN+rVV10": 0.56, "optB88-vdW": 0.7, "RPBE": 2.46}, {"member": "CO*, 10 in the cell, or 8.6 a nm²", "note": "On the lowest proposed path DFT couldn't converge this step's saddle, so the barrier is only an estimate, which may be too high or too low. Its own record lists doubts. ", "rev-vdW-DF2": 2.01, "r²SCAN+rVV10": 1.93, "optB88-vdW": 1.96, "RPBE": 4.07}]}]}